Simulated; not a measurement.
{"formula": "TmPd2Ge", "space_group": "Pnma", "property": "relaxed structure and formation energy", "method": {"name": "r²SCAN", "program": "our DFT code", "known_error": "On compounds of trivalent lanthanides with 4f in the core in our tests, it missed measured volumes by 1.5% and five formation enthalpies by 0.1 eV per atom on average. Its competing phases and elements may have used any of our builds. Put on one zero, their energies agreed within 0.13 meV per atom in nine of ten, but about one magnetic run in fifty ended in another state."}, "notes": ["A learned potential took the relaxation's first steps, and DFT finished it. No distortion of lower symmetry was looked for, except any that an order of spins or orbitals brings, so the crystal may be unstable against one.", "The hull is built from a list of measured and predicted phases of these elements, in the same method. Most of those were relaxed by a learned potential and then loosely by DFT, which in a few left the potential's cell as it was.", "The states at the Fermi level are averaged over about 0.1 eV.", "Tm is calculated as trivalent, with its 4f electrons held in the core, so their moment and levels are left out. Its PAW file is pslibrary's, regenerated with an added f projector that was set by agreement with VASP.", "Holding 4f in the core leaves false steps in formation energy from one lanthanide to the next. The energy above the hull mostly cancels these steps. A frozen 4f shell overstates the lanthanides' contraction."], "structure": {"cell": {"a": 7.242, "b": 7.077, "c": 5.531}, "sites": [["Tm", "4c", 0.0267, 0.25, 0.1462], ["Pd", "8d", 0.1844, 0.051, 0.5848], ["Ge", "4c", 0.3802, 0.25, 0.8566]], "relaxed_in": "r²SCAN", "before_relaxation": {"source": "a calculated one from the Materials Project", "space_group": "Pnma", "cell": {"a": 7.254, "b": 7.078, "c": 5.532}, "sites": [["Tm", "4c", 0.0268, 0.25, 0.1454], ["Pd", "8d", 0.184, 0.0512, 0.5857], ["Ge", "4c", 0.3802, 0.25, 0.8572]]}}, "values": {"formation_energy_eV_per_atom": -0.953, "energy_above_hull_meV_per_atom": 0, "band_gap_eV": 0.0, "states_at_fermi_level_per_eV_per_atom": 0.29, "unenhanced_sommerfeld_coefficient_mJ_per_K2_per_mol_of_atoms": 0.68, "density_g_per_cm3": 10.65, "volume_Å3_per_atom": 17.72, "magnetic_order_without_4f_moments": "none", "dimensions_of_bonding": 3, "is_polar": false, "nearest_neighbours_Å": {"Pd–Ge": 2.5, "Tm–Ge": 2.95}, "neighbours": {"Tm": "3 Ge (1 at 2.95, 1 at 2.98 and 1 at 3.02 Å) and 8 Pd (4 at 3.01, 2 at 3.03 and 2 at 3.12 Å)", "Pd": "3 Ge (1 at 2.50, 1 at 2.52 and 1 at 2.63 Å), 4 Pd (1 at 2.82, 1 at 2.92 and 2 at 3.01 Å) and 4 Tm (2 at 3.01, 1 at 3.03 and 1 at 3.12 Å)", "Ge": "6 Pd (2 at 2.50, 2 at 2.52 and 2 at 2.63 Å) and 3 Tm (1 at 2.95, 1 at 2.98 and 1 at 3.02 Å)"}, "shortest_distances_of_other_pairs_Å": {"Tm–Tm": 3.8, "Ge–Ge": 3.81}, "lowest_mixture_of_other_formulas": [{"formula": "TmPdGe", "space_group": "Pmmn", "share_of_atoms": 0.562, "formation_energy_eV_per_atom": -1.057, "structure_is_by_analogy": true}, {"formula": "TmPd5Ge", "space_group": "P4/mmm", "share_of_atoms": 0.438, "formation_energy_eV_per_atom": -0.807, "structure_is_by_analogy": true}], "energy_above_that_mixture_meV_per_atom": -5}, "notes_on_the_results": {"notes": ["The formation energy is relative to hcp Tm (taken without spin, though weak 5d moments would lower that metal by about 25 meV per atom in r²SCAN with 4f frozen), fcc Pd (ferromagnetic in r²SCAN, unlike the real metal; the moments lower that metal by about 10 meV per Pd atom) and diamond Ge.", "Learned potentials relaxed some other structures of this formula and put them higher, and DFT didn't calculate them. The nearest is in space group Fm-3m, and is estimated to lie about 160 meV per atom higher.", "The relaxed crystal is itself among the listed phases, one from the Materials Project, and the Materials Project or the COD lists a sample in its space group.", "No lower state came from starting with parallel spins.", "It has no gap, as the valence and conduction bands overlap, by at least 0.63 eV."]}, "run_times": {"relaxation_and_ground_state": ["Our DFT code, r²SCAN single point, 2 runs (16 atoms): 19 s (120 k-points, light settings) and 24 s (36 k-points, spin-polarised) on 4 vCPUs (AMD EPYC).", "Our DFT code, r²SCAN single point, 3 runs (16 atoms): from 13 s (120 k-points, spin-polarised, light settings) to 18 s (300 k-points) on 16 vCPUs (AMD EPYC), summing to 45 s.", "Our DFT code, r²SCAN relaxation (16 atoms, 128 k-points, 5 steps): 11 s on 16 vCPUs (AMD EPYC).", "Our DFT code, r²SCAN single point with band energies, 4 runs (16 atoms, 160 k-points): from 9 s (bands at 17 k-points) to 34 s (bands at 448 k-points) on 16 vCPUs (AMD EPYC), summing to 88 s.", "Together these used 41 vCPU-minutes."]}}